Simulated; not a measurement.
{"formula": "Ca2ZnBiSb", "space_group": "Cmc2_1", "property": "phonon spectrum", "method": {"name": "harmonic phonons by finite displacements in r²SCAN+rVV10", "program": "The DFT code for the forces and phonopy 4.13 for the interpolation, with our own scripts for the force constants and sums", "known_error": "In our tests of r²SCAN on insulators without moments, the highest optical frequency at Γ, without any longitudinal shift, was typically 1.3% from the measured one (91 crystals) and the entropy at 298 K 1.2% (62), with nine in ten within about 6 and 4%, but one soft polar mode was 30% too low."}, "notes": ["The force constants are from frozen waves at 6 distinct wavevectors, on a superlattice that is at least 9 Å across.", "The LO–TO splitting is from Born charges and ε∞ found by perturbation theory with r²SCAN.", "On a superlattice under 10 Å across the displacements may be off by 5% or more, since it has few of the long waves on which they rest.", "The sums over the modes are given whether or not the crystal survives to each temperature, and leave out anharmonicity and thermal expansion.", "An instability between the calculated wavevectors could be missed, as could a weak one to a uniform strain.", "The Debye temperature is that of a Debye spectrum with the same mean frequency, and can lie far from the usual one, which rests on the sound waves.", "The dispersion's lines are in the reciprocal axes of the conventional cell, and run from Γ up to the wave that doubles the primitive cell. A point with * is interpolated, which is least sure for the lowest branches, and can make a real mode imaginary. At ζ = 0 the longitudinal modes have their shift for that direction. On a superlattice under 10 Å across, a low mode with * can be off by half or more, as one was in our test of HfVGe.", "Wavevectors q are in the reciprocal axes of the conventional cell. After ≡ comes the shortest equivalent one.", "The vibrations are calculated without spin–orbit coupling, which can shift them with such heavy atoms.", "The remaining notes are on the crystal's structure and ground state.", "Without spin–orbit coupling, the gap in r²SCAN+rVV10 of a compound of Pb, Bi or Po can be far wider than the real one, as it is in PbTe and Bi₂Te₃.", "With spin–orbit coupling a gap in r²SCAN+rVV10 is usually too narrow, so it needn't be nearer the real one than the gap without."], "values": {"has_imaginary_modes": false, "highest_frequency_cm-1": 245, "optical_frequencies_at_gamma_cm-1": [48, 55, 56, 61, 68, 83, 85, 98, 100, 105, 108, 120, 132, 132, 134, 144, 155, 159, 161, 163, 170, 178, 183, 188, 199, 204, 245], "frequencies_at_zone_boundary_cm-1": {"q = (1, 0, 0) ≡ (0, 1, 0)": [23, 45, 45, 49, 57, 58, 65, 67, 71, 82, 87, 93, 94, 106, 120, 134, 136, 141, 149, 152, 153, 160, 173, 182, 183, 188, 192, 205, 205, 242], "q = (0, 0, 1/2)": [31, 31, 45, 45, 49, 49, 74, 74, 93, 93, 94, 94, 108, 108, 122, 122, 136, 136, 147, 147, 162, 162, 167, 167, 195, 195, 196, 196, 223, 223], "q = (1, 0, 1/2) ≡ (0, 1, 1/2)": [35, 35, 52, 52, 65, 65, 70, 70, 85, 85, 91, 91, 103, 103, 120, 120, 146, 146, 146, 146, 155, 155, 178, 178, 190, 190, 195, 195, 222, 222], "q = (1/2, 1/2, 1/2)": [36, 36, 59, 59, 67, 67, 71, 71, 88, 88, 98, 98, 117, 117, 126, 126, 138, 138, 139, 139, 159, 159, 170, 170, 193, 193, 205, 205, 207, 207], "q = (1/2, 1/2, 0)": [44, 46, 48, 63, 64, 66, 73, 79, 81, 82, 95, 106, 111, 116, 116, 126, 133, 133, 140, 150, 159, 162, 169, 169, 169, 176, 199, 202, 222, 228]}, "dispersion_cm-1": {"(ζ, 0, 0)": {"ζ = 0": [0, 0, 0, 48, 55, 56, 61, 68, 83, 85, 98, 100, 105, 107, 120, 132, 132, 134, 144, 155, 159, 161, 170, 178, 179, 183, 188, 199, 222, 245], "ζ = 1/2*": [44, 48, 51, 53, 65, 70, 72, 79, 81, 83, 94, 107, 112, 115, 116, 128, 128, 135, 140, 150, 158, 163, 167, 169, 170, 176, 199, 203, 221, 228], "ζ = 1": [23, 45, 45, 49, 57, 58, 65, 67, 71, 82, 87, 93, 94, 106, 120, 134, 136, 141, 149, 152, 153, 160, 173, 182, 183, 188, 192, 205, 205, 242]}, "(0, ζ, 0)": {"ζ = 0": [0, 0, 0, 48, 55, 56, 61, 68, 83, 85, 98, 100, 105, 108, 120, 132, 132, 135, 144, 158, 159, 163, 170, 178, 183, 188, 191, 203, 204, 245], "ζ = 1/2*": [16, 25, 35, 47, 55, 57, 64, 69, 76, 82, 95, 97, 100, 106, 121, 133, 135, 136, 147, 155, 155, 162, 171, 180, 183, 188, 191, 204, 204, 244], "ζ = 1": [23, 45, 45, 49, 57, 58, 65, 67, 71, 82, 87, 93, 94, 106, 120, 134, 136, 141, 149, 152, 153, 160, 173, 182, 183, 188, 192, 205, 205, 242]}, "(0, 0, ζ)": {"ζ = 0": [0, 0, 0, 48, 55, 56, 64, 81, 83, 85, 98, 100, 105, 107, 121, 132, 134, 143, 144, 155, 159, 161, 163, 173, 179, 183, 197, 199, 204, 245], "ζ = 1/4*": [17, 26, 30, 47, 53, 54, 62, 82, 86, 87, 97, 101, 101, 109, 123, 129, 133, 141, 143, 153, 160, 163, 163, 170, 186, 187, 200, 202, 206, 239], "ζ = 1/2": [31, 31, 45, 45, 49, 49, 74, 74, 93, 93, 94, 94, 108, 108, 122, 122, 136, 136, 147, 147, 162, 162, 167, 167, 195, 195, 196, 196, 223, 223]}}, "density_of_states": {"bin_width_cm-1": 20, "percent_of_modes": [0, 5, 9, 13, 12, 9, 13, 9, 12, 9, 6, 3, 0]}, "mean_frequency_cm-1": 124, "mean_frequency_by_element_cm-1": {"Ca": 156, "Zn": 122, "Bi": 73, "Sb": 112}, "debye_temperature_of_the_mean_frequency_K": 237, "widest_gap_cm-1": 0, "zero_point_energy_meV_per_atom": 23.0, "vibrational_free_energy_meV_per_atom": {"50 K": 22, "100 K": 16, "200 K": -10, "298 K": -48, "600 K": -207, "1000 K": -478}, "vibrational_entropy_J_per_K_mol_atoms": {"50 K": 6.6, "100 K": 17.1, "200 K": 31.9, "298 K": 41.4, "600 K": 58.5, "1000 K": 71.1}, "isochoric_heat_capacity_J_per_K_mol_atoms": {"50 K": 10.9, "100 K": 18.9, "200 K": 23.1, "298 K": 24.1, "600 K": 24.7, "1000 K": 24.9}, "isochoric_specific_heat_at_298_K_J_per_g_K": 0.253, "mean_on_site_force_constant_N_per_m": {"Ca": 63, "Zn": 65, "Bi": 84, "Sb": 101}, "rms_displacement_along_one_axis_at_298_K_Å": {"Ca": 0.127, "Zn": 0.121, "Bi": 0.115, "Sb": 0.096}, "rms_displacement_along_one_axis_at_0_K_Å": {"Ca": 0.057, "Zn": 0.051, "Bi": 0.038, "Sb": 0.038}, "rms_displacement_by_axis_at_298_K_Å": {"Ca": {"a": 0.108, "b": 0.116, "c": 0.152}, "Zn": {"a": 0.106, "b": 0.128, "c": 0.128}, "Bi": {"a": 0.096, "b": 0.099, "c": 0.144}, "Sb": {"a": 0.085, "b": 0.103, "c": 0.098}}}, "structure": {"cell": {"a": 4.579, "b": 17.199, "c": 7.186}, "sites": [["Ca", "4a", 0, 0.0167, 0], ["Ca", "4a", 0, 0.1993, 0.2861], ["Zn", "4a", 0, 0.4101, 0.16], ["Bi", "4a", 0, 0.1705, 0.7607], ["Sb", "4a", 0, 0.4324, 0.779]], "relaxed_in": "r²SCAN+rVV10", "starting_structure": "a calculated one from the Open Quantum Materials Database"}, "ground_state": {"method": "r²SCAN+rVV10", "program": "dft", "energy_above_hull_meV_per_atom": 0, "magnetic_order": "none"}, "notes_on_the_results": {"notes": ["The optical frequencies at Γ are without the shift of the longitudinal modes, which takes none above the highest.", "The zone's boundary is listed only where a wave doubles the cell. The softest mode there has 51% of its kinetic energy on Bi, 25% on Sb, 13% on Zn and 10% on Ca, and moves the atoms mostly along c.", "The spectrum has no gap wider than 6 cm⁻¹."]}, "run_times": {"this_property": ["r²SCAN+rVV10 single point, 81 runs: from 26 s (10 atoms, 256 k-points) to 77 s (20 atoms, 128 k-points) on 16 vCPUs (AMD EPYC), summing to 68 min.", "r²SCAN DFPT permittivity and Born charges with their ground state (10 atoms, 160 k-points, further k-points of its own for the field's response): 1.8 min on 16 vCPUs (AMD EPYC).", "phonopy, phonon spectrum and thermal properties from given force constants (10 atoms): 2 s on 4 vCPUs (AMD EPYC).", "phonopy, phonon density of states from given force constants (10 atoms): 2 s on 4 vCPUs (AMD EPYC).", "phonopy, phonon dispersion from given force constants (10 atoms): 2 s on 4 vCPUs (AMD EPYC).", "Together these used 19 vCPU-hours."]}}